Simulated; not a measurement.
{"property": "XPS core-level shifts at a defect", "host": "wurtzite AlN", "formula": "AlN", "space_group": "P6_3mc", "defect": "O on a site of N next to Si on a site of Al", "symbol": "O_N–Si_Al(0)", "charge": 0, "series": ["Core-level shifts of O in wurtzite AlN", "Core-level shifts of Si in wurtzite AlN", "Core-level shifts of the host's atoms around a guest on a site of N next to Si on a site of Al in wurtzite AlN"], "method": "Every value is calculated by DFT, and not measured, in the plane-wave PAW program VASP 6.6.1. The cell has 160 sites, on a lattice from r²SCAN in our DFT code, with one mean-value k-point, a cutoff of 410 eV and the PAW files Al_GW, N, O and Si_GW. The start is the lowest state of this charge in an earlier search of many sites, shapes and spins, in r²SCAN and HSE06. Its relaxation is in the meta-GGA r²SCAN, as a closed shell. That state's bonds, charges and core levels are used to choose at most three atoms, within 5.5 Å of the defect. On that structure, r²SCAN, the screened hybrid HSE06 and the GGA PBEsol give each one's binding energy as the difference of two total energies (ΔSCF), without and with a whole core hole. Its electron leaves the cell, the valence electrons relax, and the atoms and the other core electrons are held. The hole has no spin, and there is no spin–orbit coupling. Such an energy holds a constant of the PAW file, so only its shift is given, from a reference in the same supercell. Our own code aligns each cell with the perfect one by its far atoms' core levels, and takes out the potential of a charged defect's images, as Kumagai and Oba's point charges (Phys. Rev. B 89, 195205) in the crystal's calculated static permittivity. Bader charges are from critic2, with the smooth valence density summed in the whole density's basins, so they can differ from all-electron ones. The warm-ups start from neutral atoms' density, which in a charged cell draws a harmless warning from VASP's mixer (BRMIX).", "definitions": "A positive shift is to a higher binding energy. It's that between two peaks of one sample, with one Fermi level, in the limit of few defects. A defect that moves the Fermi level also moves all the peaks together, which isn't counted. A charged defect's own potential is counted, with no screening by free carriers or by a nearby defect of the other sign. The initial-state part is from the Kohn–Sham core level in the ground state, and the screening part is the rest, which is negative where the electrons screen the hole better than at the reference. The final state is the one that an SCF with a closed shell reached, and there are no satellites, widths or intensities. Few atoms lie beside a dilute defect, so a shift doesn't show that its peak could be seen. A small v is a vacancy.", "lab_check": "This method missed its lab check, whose mark was a mean miss of 25%. On 36 shifts of a host's atom with one or two known bonds changed, r²SCAN's mean miss was 0.63 eV, or 56% of the measured shifts' mean size (59% in HSE06 and 52% in PBEsol). Of the 34 that were measured at 0.3 eV or more, it gave 33 the right sign and 1 almost no shift, but it gave the smaller shift of Si–H in silicon the wrong sign. All are lines of O, C, Si, Ge or As, so no metal's line was checked, and none was measured at a lone defect in a bulk crystal. They are of the same bond at a surface, at an interface or in a film, where its strain, screening and charge differ. Our shift was too large in 13 of the 14 where our defect was charged (mostly O–H), and too small in 15 of the 22 where it was neutral. On 6 shifts between two forms of a guest, mostly in heavily doped or implanted samples, r²SCAN's mean miss was 2.55 eV (89%), with every sign right. Most of that miss is from two shifts in SiO₂ between forms of opposite charge, which it made about 2.5 times too large.", "known_error": "In our tests in r²SCAN, a cell about twice as large moved 35 shifts at 16 charged defects by a mean 0.02 eV (1.5% of their mean size) and at most 0.08, and 12 shifts at 6 neutral ones by a mean 0.04 eV (6%) and at most 0.15, at a deep defect in silicon. A cutoff of 600 eV with harder PAW files for the light elements moved 20 shifts by a mean 0.01 eV (0.7%). Like atoms' core levels in the perfect cells differ by up to 0.04 eV, and mostly by under 0.01, so a shift of under 0.1 eV means little. Searching 61 defects again, with three times the random moves, found a lower state at 7 of their 183 stable charges (4%).", "notes": ["In our tests on a few gas molecules, the frozen core of this PAW file for Si made Si 2p shifts about 10% larger than all-electron ΔSCF's in PySCF with bonds to F or Cl, and about 20% with bonds to O.", "In our tests on a few gas molecules, the frozen core of this PAW file for Al put two Al 2p shifts a mean 0.15 eV (12%) off all-electron ΔSCF's in PySCF."], "lines": [{"line": "O 1s", "atom": "O1", "which": "the defect's own O", "neighbours_in_r²SCAN": "3 Al at 1.77 to 1.81 Å", "Bader_charge_in_r²SCAN_e": -1.73, "against": "the line of O_N(+1) in the same crystal", "shift_eV": {"r²SCAN": -2.76, "HSE06": -2.74, "PBEsol": -2.56}, "agreement_between_methods": "The three methods agree on the sign. They span 0.20 eV, or 7% of their mean size.", "parts_in_r²SCAN_eV": {"initial_state": -2.89, "screening": 0.13}, "alignment_and_images_included_in_r²SCAN_eV": -0.4, "reference_sites_in_r²SCAN": [{"neighbours": "4 Al at 1.95 to 1.98 Å", "Bader_charge_e": -1.74}]}, {"line": "Si 2p", "atom": "Si2", "which": "the defect's own Si", "neighbours_in_r²SCAN": "3 N at 1.83 to 1.86 Å", "Bader_charge_in_r²SCAN_e": 1.67, "against": "the line of Si_Al(+1) in the same crystal", "shift_eV": {"r²SCAN": -2.38, "HSE06": -2.33, "PBEsol": -2.12}, "agreement_between_methods": "The three methods agree on the sign. They span 0.26 eV, or 11% of their mean size.", "parts_in_r²SCAN_eV": {"initial_state": -1.95, "screening": -0.43}, "alignment_and_images_included_in_r²SCAN_eV": -0.41, "reference_sites_in_r²SCAN": [{"neighbours": "4 N at 1.78 Å", "Bader_charge_e": 3.02}]}, {"line": "Al 2p", "atom": "Al5", "which": "the Al whose bonds the defect changes most, or one of several such, which is on or near a site of its own, 1.8 Å from the nearest part of the defect", "neighbours_in_r²SCAN": "1 O at 1.81 Å and 3 N at 1.89 to 1.91 Å", "Bader_charge_in_r²SCAN_e": 2.41, "against": "the line of Al in the perfect crystal", "shift_eV": {"r²SCAN": 0.19, "HSE06": 0.21, "PBEsol": 0.18}, "agreement_between_methods": "The three methods agree on the sign. They span 0.03 eV, or 16% of their mean size.", "parts_in_r²SCAN_eV": {"initial_state": 0.22, "screening": -0.03}, "alignment_and_images_included_in_r²SCAN_eV": 0.02, "reference_sites_in_r²SCAN": [{"neighbours": "4 N at 1.89 to 1.90 Å", "Bader_charge_e": 2.4}]}], "structure_in_r²SCAN": {"shape": "One O lies 0.87 Å from a 4-fold site of N, with 3 Al at 1.77 to 1.81 Å. One Si lies on a 4-fold site of Al, with 3 N at 1.83 to 1.86 Å. Those two atoms are 2.80 Å apart.", "largest_force_eV_per_Å": 0.03, "triplet_above_the_closed_shell_at_this_structure_and_k_point_eV": 2.09, "nearest_and_most_shifted_atoms": {"columns": "atom, x, y and z (Å from the defect's middle), Bader charge (e), and initial-state shift (eV; Al 2p, N 1s, O 1s and Si 2p) from its own site in the perfect crystal, or for one of the defect's own atoms from its reference", "rows": ["O1 1.100 -0.652 -0.568 -1.73 -2.89", "Si2 -1.099 0.652 0.568 +1.67 -1.95", "Al3 0.535 -0.315 -2.208 +2.41 +0.04", "Al4 0.495 -2.060 0.383 +2.41 +0.21", "Al5 1.999 0.593 0.384 +2.41 +0.22", "N6 -1.245 0.718 2.388 -2.41 +0.23", "N7 -1.177 2.384 -0.105 -2.38 +0.48", "N8 -2.628 -0.175 -0.105 -2.38 +0.50", "N9 2.038 -3.033 -0.151 -2.38 -0.34", "N10 3.628 -0.251 -0.151 -2.38 -0.34", "N11 0.441 -2.109 -2.730 -2.39 -0.21", "N12 2.043 0.665 -2.727 -2.39 -0.20", "Al13 0.385 -0.227 2.851 +2.40 +0.22", "Al14 1.998 -2.956 -2.051 +2.40 -0.05", "Al15 3.559 -0.254 -2.051 +2.40 -0.05", "Al16 3.562 -2.059 0.413 +2.40 -0.07", "Al17 -1.112 2.402 -2.038 +2.40 +0.22", "Al18 2.008 -4.785 0.437 +2.40 -0.25", "Al19 5.131 0.647 0.435 +2.40 -0.23"]}, "references": {"O_N(+1)": "One O lies on a 4-fold site of N, with 4 Al at 1.95 to 1.98 Å.", "Si_Al(+1)": "One Si lies on a 4-fold site of Al, with 4 N at 1.78 Å."}, "primitive_cell_Å": ["3.1071 0.0000 0.0000", "-1.5536 2.6908 0.0000", "0.0000 0.0000 4.9789"], "supercell_matrix": [[-4, 0, 0], [1, -2, 2], [2, 5, 0]], "nearest_image_Å": 12.4}, "run_times": ["r²SCAN relaxation in VASP, with core levels and a triplet's single point, 3 runs (160 atoms): 323 to 496 s each on 16 vCPUs (AMD EPYC).", "r²SCAN relaxation of the perfect cell in VASP, with core levels (160 atoms): 205 s on 16 vCPUs (AMD EPYC).", "r²SCAN single point in VASP, and its Bader charges in critic2, 4 runs (160 atoms): 213 to 245 s each on 16 vCPUs (AMD EPYC, Intel Xeon).", "r²SCAN single points without a core hole and with each, in VASP, from a semilocal warm-up, 5 runs (160 atoms): 252 to 392 s each on 16 vCPUs (AMD EPYC, Intel Xeon).", "HSE06 single point without a core hole, in VASP, from a semilocal warm-up, 4 runs (160 atoms): 359 to 767 s each on 16 vCPUs (AMD EPYC, Intel Xeon).", "HSE06 single point with a core hole, in VASP, from a semilocal warm-up, 7 runs (160 atoms): 383 to 685 s each on 16 vCPUs (AMD EPYC, Intel Xeon).", "PBEsol single points without a core hole and with each, in VASP, from a semilocal warm-up, 5 runs (160 atoms): 89 to 440 s each on 16 vCPUs (AMD EPYC, Intel Xeon).", "PBEsol single point without a core hole, in VASP, from a semilocal warm-up (160 atoms): 59 s on 16 vCPUs (Intel Xeon)."]}